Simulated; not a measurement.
{"material": "amorphous Hf₁O₁.₇₁N₀.₁₉ on GaN", "family": "amorphous insulators on GaN and silicon carbide", "design": {"channel": "GaN", "host": "Hf", "guest": null, "share": 0.2, "nitrogen": 0.1}, "what": "one cell of amorphous Hf₁O₁.₇₁N₀.₁₉", "formula": "Hf34N6O59", "method": "Quenched from the melt with the learned potential PET-MAD, which also gave the vibrations, and relaxed with its cell in r²SCAN (our DFT code). The gap with vibrations is from one snapshot, so its difference from the gap at rest is noisy. A gap is at Γ. It passes over one filled level for every 20 anions, and up to as many empty ones that are spread over fewer than ten atoms. The optical permittivity is from r²SCAN in VASP.", "check_against_measurements": {"summary": "Barriers for holes were compared with 18 photoemission values from three groups, mostly of simple oxides on GaN. A change of insulator within one group's values was 0.63 eV off, against 1.03 eV for predicting no change, but among the metal oxides alone it was hardly better than predicting no change. Barriers for electrons failed the same check (1.6 eV off, no better than no change), and oxynitrides, the interface's own dipole and the other properties are unchecked.", "properties": {"barrier for holes": {"bar": "missed, with an error in a change of 0.63 eV, where 0.5 was allowed and predicting no change gives 1.03", "least_change_taken_as_resolved": "0.65 eV"}}, "failed": {"barrier for electrons": "an error in a change of 1.63 eV, against a bar of 0.50 and 1.60 for predicting no change"}}, "known_limit": "Against 12 measured cases on GaN and SiC, ten of this method's conduction edges were within about 0.8 eV, as often high as low. MgO's was about 3 eV too low, and that of an oxide of Al and Ti 1.5 eV too high. So a change in the barrier for electrons between insulators was no better than predicting none.", "caveats": ["By our own rule, a cell is partly crystallised if its cations' strongest Bragg peak is over half a perfect crystal's. Glassy ones have 0.15 to 0.4 of it, and some lie between.", "The hybrid's gaps of these glasses can miss those of real films by about 2 eV either way. Silica's is 9.9 eV against a measured 8.9 (Afanas'ev and Stesmans, 2000), and MgO's barriers on GaN are 2.3 eV for holes and 0.1 for electrons, against a measured 1.2 and 2.8 (Supardan and colleagues, 2019)."], "quench_ps": 13.8, "partly_crystallised": false, "density_g_cm3": 8.863, "optical_permittivity_zz": 4.248, "gap_ev": {"r2scan": 3.737, "hse06": 4.643, "dielectric_dependent_pbe0": 5.274, "dielectric_dependent_pbe0_with_vibrations": 4.903}, "cations": {"Hf": {"anions_around": 6.529, "median_bond_angstrom": 2.119}}, "largest_force_left_ev_angstrom": 0.057, "structure_from_learned_potential": {"lattice_angstrom": [[11.004, 0.0, 0.0], [0.0, 11.004, 0.0], [0.0, 0.0, 11.004]], "sites_fractional": [["Hf", 0.0256, 0.7499, 0.618], ["O", 0.6666, 0.5869, 0.1022], ["N", 0.7623, 0.071, 0.4222], ["O", 0.6813, 0.338, 0.6432], ["Hf", 0.1868, 0.5747, 0.0696], ["Hf", 0.4008, 0.9971, 0.3701], ["Hf", 0.3448, 0.4703, 0.5573], ["Hf", 0.5761, 0.6544, 0.4963], ["O", 0.5571, 0.5844, 0.3137], ["O", 0.6113, 0.7825, 0.6163], ["O", 0.6836, 0.7673, 0.36], ["Hf", 0.7662, 0.7702, 0.7275], ["O", 0.6894, 0.3735, 0.9264], ["O", 0.9152, 0.5233, 0.0096], ["O", 0.0908, 0.7397, 0.0927], ["Hf", 0.7142, 0.2472, 0.0623], ["Hf", 0.4848, 0.9001, 0.698], ["N", 0.2229, 0.9308, 0.3548], ["Hf", 0.3587, 0.1591, 0.6331], ["O", 0.1322, 0.8428, 0.826], ["O", 0.2368, 0.2138, 0.7679], ["O", 0.1136, 0.0082, 0.171], ["O", 0.6333, 0.8857, 0.8163], ["O", 0.9145, 0.3517, 0.7414], ["Hf", 0.0917, 0.8375, 0.2452], ["Hf", 0.1377, 0.0181, 0.7553], ["O", 0.7428, 0.5619, 0.7388], ["O", 0.5977, 0.1417, 0.1763], ["Hf", 0.7523, 0.9331, 0.9464], ["Hf", 0.267, 0.3712, 0.8535], ["Hf", 0.5698, 0.429, 0.7611], ["O", 0.4137, 0.4001, 0.3909], ["O", 0.5661, 0.571, 0.884], ["O", 0.0105, 0.1248, 0.6741], ["Hf", 0.9839, 0.0856, 0.0729], ["Hf", 0.7141, 0.4677, 0.2996], ["O", 0.7177, 0.5462, 0.4813], ["Hf", 0.2568, 0.6773, 0.8003], ["O", 0.3391, 0.1519, 0.2657], ["N", 0.9165, 0.365, 0.4449], ["Hf", 0.9887, 0.3828, 0.0924], ["O", 0.2526, 0.143, 0.492], ["O", 0.4028, 0.8788, 0.5201], ["O", 0.9157, 0.8632, 0.2857], ["O", 0.3177, 0.0006, 0.7216], ["Hf", 0.6837, 0.0007, 0.259], ["Hf", 0.8375, 0.4453, 0.608], ["O", 0.4432, 0.3643, 0.8972], ["O", 0.2083, 0.7056, 0.6216], ["N", 0.8569, 0.8277, 0.5648], ["O", 0.4376, 0.6612, 0.1342], ["O", 0.8745, 0.9114, 0.8036], ["Hf", 0.37, 0.5582, 0.2881], ["O", 0.7929, 0.737, 0.9258], ["O", 0.6955, 0.8754, 0.1141], ["Hf", 0.4879, 0.5049, 0.0339], ["Hf", 0.9081, 0.018, 0.5545], ["O", 0.5714, 0.3747, 0.1554], ["O", 0.9521, 0.5872, 0.5433], ["O", 0.5044, 0.5449, 0.631], ["O", 0.0799, 0.9263, 0.5997], ["N", 0.5157, 0.906, 0.2689], ["O", 0.3976, 0.7809, 0.7977], ["O", 0.8194, 0.3524, 0.1869], ["O", 0.4993, 0.1406, 0.4389], ["O", 0.2427, 0.6902, 0.2786], ["Hf", 0.5882, 0.7464, 0.1966], ["O", 0.5297, 0.0834, 0.6566], ["Hf", 0.9904, 0.7701, 0.925], ["Hf", 0.8577, 0.7373, 0.3968], ["O", 0.9418, 0.6882, 0.7616], ["Hf", 0.7547, 0.5569, 0.9388], ["N", 0.6708, 0.3026, 0.3794], ["Hf", 0.1626, 0.1157, 0.3268], ["O", 0.9988, 0.1054, 0.4152], ["O", 0.8714, 0.5799, 0.3003], ["O", 0.8231, 0.1076, 0.1714], ["Hf", 0.4965, 0.2643, 0.292], ["O", 0.2548, 0.4953, 0.7214], ["O", 0.7397, 0.1141, 0.9285], ["Hf", 0.2559, 0.7732, 0.4556], ["O", 0.3252, 0.5644, 0.9403], ["O", 0.036, 0.2276, 0.2112], ["O", 0.3292, 0.4578, 0.1462], ["O", 0.1148, 0.6271, 0.907], ["O", 0.0844, 0.4922, 0.2082], ["O", 0.9268, 0.9181, 0.0298], ["O", 0.1981, 0.4854, 0.4496], ["Hf", 0.8931, 0.1868, 0.8009], ["O", 0.7861, 0.1143, 0.6614], ["O", 0.9061, 0.2503, 0.9921], ["Hf", 0.0268, 0.5019, 0.3906], ["O", 0.1449, 0.3954, 0.9889], ["O", 0.0441, 0.095, 0.8991], ["Hf", 0.8658, 0.2193, 0.3367], ["O", 0.3884, 0.6384, 0.4643], ["O", 0.4257, 0.3299, 0.6518], ["Hf", 0.6547, 0.1793, 0.5397], ["O", 0.0653, 0.7364, 0.4181]]}, "structure_after_r2scan": {"lattice_angstrom": [[11.178, 0.046, -0.0], [0.046, 10.852, 0.071], [-0.0, 0.071, 10.962]], "sites_fractional": [["Hf", 0.0242, 0.7465, 0.6171], ["O", 0.6671, 0.5865, 0.098], ["N", 0.7646, 0.0716, 0.4249], ["O", 0.6795, 0.3413, 0.643], ["Hf", 0.1878, 0.5703, 0.0754], ["Hf", 0.4016, 0.9949, 0.3674], ["Hf", 0.3444, 0.4703, 0.5558], ["Hf", 0.5729, 0.6597, 0.4963], ["O", 0.5617, 0.5927, 0.3146], ["O", 0.6144, 0.7897, 0.6109], ["O", 0.6919, 0.7839, 0.3473], ["Hf", 0.7664, 0.7723, 0.7233], ["O", 0.6867, 0.3732, 0.9269], ["O", 0.9147, 0.5293, 0.0068], ["O", 0.0904, 0.7357, 0.0949], ["Hf", 0.7137, 0.2453, 0.0663], ["Hf", 0.4843, 0.8977, 0.6994], ["N", 0.2234, 0.9308, 0.3564], ["Hf", 0.3586, 0.1578, 0.6342], ["O", 0.1301, 0.8414, 0.8326], ["O", 0.2393, 0.2141, 0.7702], ["O", 0.1139, 0.0083, 0.1708], ["O", 0.6306, 0.8828, 0.8165], ["O", 0.9096, 0.3554, 0.7442], ["Hf", 0.0927, 0.8364, 0.245], ["Hf", 0.1374, 0.0188, 0.7571], ["O", 0.743, 0.567, 0.737], ["O", 0.6017, 0.14, 0.1817], ["Hf", 0.7517, 0.9327, 0.9412], ["Hf", 0.2678, 0.3706, 0.8583], ["Hf", 0.5672, 0.4275, 0.7599], ["O", 0.4145, 0.4023, 0.3905], ["O", 0.5653, 0.5719, 0.8801], ["O", 0.0102, 0.1279, 0.6766], ["Hf", 0.9815, 0.0813, 0.0736], ["Hf", 0.7151, 0.4704, 0.3006], ["O", 0.7195, 0.5583, 0.4801], ["Hf", 0.2548, 0.6789, 0.8034], ["O", 0.3392, 0.1534, 0.267], ["N", 0.9131, 0.3636, 0.4459], ["Hf", 0.9859, 0.3834, 0.0911], ["O", 0.2532, 0.1465, 0.4929], ["O", 0.4034, 0.8733, 0.5195], ["O", 0.9192, 0.8662, 0.2832], ["O", 0.316, 0.9978, 0.7214], ["Hf", 0.69, 0.9916, 0.265], ["Hf", 0.8338, 0.4468, 0.6074], ["O", 0.4427, 0.3622, 0.8981], ["O", 0.2062, 0.7063, 0.6236], ["N", 0.859, 0.8266, 0.562], ["O", 0.4415, 0.6611, 0.1299], ["O", 0.868, 0.9194, 0.7938], ["Hf", 0.3776, 0.5624, 0.2837], ["O", 0.7939, 0.7378, 0.9218], ["O", 0.6944, 0.8784, 0.1093], ["Hf", 0.4892, 0.5034, 0.0297], ["Hf", 0.9084, 0.019, 0.5594], ["O", 0.5705, 0.3758, 0.1556], ["O", 0.9497, 0.5861, 0.5414], ["O", 0.5061, 0.5467, 0.6272], ["O", 0.0772, 0.9256, 0.6043], ["N", 0.5138, 0.9049, 0.2643], ["O", 0.3976, 0.7767, 0.7984], ["O", 0.8178, 0.353, 0.1864], ["O", 0.5017, 0.1356, 0.4377], ["O", 0.2433, 0.6869, 0.2751], ["Hf", 0.5893, 0.7485, 0.1895], ["O", 0.5278, 0.0818, 0.659], ["Hf", 0.9897, 0.7598, 0.9291], ["Hf", 0.8579, 0.7377, 0.394], ["O", 0.9428, 0.6875, 0.7623], ["Hf", 0.7538, 0.5561, 0.9359], ["N", 0.6678, 0.3065, 0.3821], ["Hf", 0.1633, 0.1168, 0.3286], ["O", 0.0007, 0.1038, 0.4169], ["O", 0.8721, 0.5796, 0.2985], ["O", 0.8227, 0.1036, 0.1739], ["Hf", 0.4969, 0.2638, 0.2922], ["O", 0.2619, 0.4959, 0.725], ["O", 0.7415, 0.1161, 0.9293], ["Hf", 0.2542, 0.7708, 0.4568], ["O", 0.3243, 0.5632, 0.9442], ["O", 0.0315, 0.2269, 0.2118], ["O", 0.3307, 0.4556, 0.1493], ["O", 0.1166, 0.6208, 0.9098], ["O", 0.0817, 0.4879, 0.2102], ["O", 0.9255, 0.9149, 0.025], ["O", 0.1923, 0.4807, 0.4604], ["Hf", 0.8925, 0.1868, 0.8025], ["O", 0.787, 0.1218, 0.6603], ["O", 0.9046, 0.2501, 0.9934], ["Hf", 0.0267, 0.4989, 0.3925], ["O", 0.1439, 0.3919, 0.9929], ["O", 0.0444, 0.0951, 0.9011], ["Hf", 0.8681, 0.2167, 0.3369], ["O", 0.3869, 0.6375, 0.4615], ["O", 0.4279, 0.329, 0.6515], ["Hf", 0.6533, 0.1801, 0.5392], ["O", 0.0667, 0.7338, 0.4163]]}, "run_times": ["r²SCAN and HSE06 on the channel's crystal in our DFT code (4 atoms): 11 s on 16 vCPUs (Intel Xeon).", "melt, quench and vibrations of the glass with PET-MAD, 6 runs (99 atoms): 1,754 to 2,446 s each on 4 vCPUs (AMD EPYC).", "r²SCAN relaxation of the glass in our DFT code, 6 runs (99 atoms): 129 to 827 s each on 16 vCPUs (AMD EPYC, Intel Xeon).", "levels of the glass in our DFT code, once with HSE06 and twice with dielectric-dependent PBE0, 6 runs (99 atoms): 423 to 873 s each on 16 vCPUs (AMD EPYC, Intel Xeon).", "melt and quench of the insulator on the channel with PET-MAD, 10 runs (284 atoms): 1,059 to 1,994 s each on 16 vCPUs (AMD EPYC).", "r²SCAN relaxation of the stack in our DFT code, 10 runs (374 atoms): 414 to 840 s each on 16 vCPUs (AMD EPYC, Intel Xeon)."]}